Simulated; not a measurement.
{"subject": "Diffusion of one Mo adatom on one layer of pseudomorphic Cu on Co(0001)", "series": ["Adatoms on one layer of pseudomorphic Cu on Co(0001), in which the adatom changes", "Mo adatoms on Co(0001), with a pseudomorphic cap beneath them, in which the cap changes"], "substrate": "The cell has Co₄₈Cu₁₆ and one adatom, in 10.06 × 10.06 Å at 60°, and is 22.0 Å high. It was cut from the hcp crystal (a = 2.516 Å in RPBE, and r²SCAN+rVV10's c/a of 1.626), with close-packed rows along x, and its lowest 32 atoms are held. The added element's arrangement is a chosen model, begun on the sites that continue the metal's own stacking, and wasn't compared with others, such as mixed, clustered or misfitted ones. In RPBE the slab's moments of over 0.3 μB are all parallel. The clean slab was relaxed in each semilocal method, also from one random shake, which found nothing lower by over 0.02 eV. No other reconstruction was tried, whatever the real face does.", "method": {"RPBE": "Plane-wave PAW in the DFT code, with a cutoff of 420 eV (the middle of a smooth one), 3 × 3 k-points centred on Γ, Gaussian smearing of 0.15 eV extrapolated to zero, and a dipole correction. Spin is collinear, with a free moment. Each site and saddle is converged to 0.03 eV/Å on DFT's own forces, and each saddle's DFT curvature along its path is negative or nearly zero, unless a doubt says otherwise. Forces had an SCF tolerance of 1e-6 eV an atom, which is looser than the default. Each energy had the default, and the program's search for lower electronic states. In a magnetic slab that search keeps the order of the slab's moments.", "r²SCAN+rVV10": "Converged in the same way at its own lattice constant (-2.1%), with a cutoff of 510 eV. Its points began at RPBE's, and it had no search of its own for other sites or paths.", "search": "The learned potential PET-OMat-S v1.0.0, corrected to this case's 14 RPBE points, proposed the structures. From 6 unlike places it found 2 sites and traced 2 paths between sites, and 6 exchanges with one surface atom, of which DFT followed the lowest if it came within about 0.6 eV of the hops. Every energy here is DFT's, but which sites a saddle joins, and the stability of each point in other directions, rest on that corrected potential. An exchange that DFT didn't follow can still end far below the adatom's lowest site.", "left_out": "The energies have no zero-point or thermal part, and no spin–orbit coupling. The cell is neutral, and the surface has no defects but those named."}, "known_errors": ["No measurement on a strained, capped, alloyed or partly covered metal was compared. Against 87 measured barriers on flat faces, mostly of metals, r²SCAN+rVV10's median error is 26% (0.08 eV), more often too high than too low, which misses our mark of 20%. Between cases that share an adatom or a substrate and differ by over 0.1 eV, it has the right order in 169 of 186 pairs, with a mean error of 47% of the mean difference. The measurements have errors too, and those of different laboratories sometimes differ severalfold. On the 67 that all three have, the median errors are 25% in r²SCAN+rVV10, 26% in PBEsol and 19% in RPBE.", "Against 26 measured adsorption energies of metal atoms, nearly all on metals, r²SCAN+rVV10's median error is 26% (0.53 eV; always guessing the measured median gives 15%), and it binds too strongly in 21. That misses our mark of 10%.", "A harder search from other starts, begun on another potential, was made for 24 random cases of this sort. It changed none of 31 barriers by over 0.03 eV, and 2 more had a value in only one of the searches. Rearranged structures are only met by chance, and it met one over 0.1 eV below the usual search's lowest in 1 of those cases. In one its lowest site was 1.6 eV (20%) higher.", "In 15 random cases on flat metals, two more layers with a finer k-mesh and more vacuum changed barriers by a mean of 0.01 eV (2% of their mean size) and at most 0.03 eV, and adsorption energies by a mean of 0.04 eV (1% or less of their mean size) and at most 0.14 eV. In 1 case the larger cell gave no barrier. In one more the two cells' lowest sites were unlike structures, 2.8 eV apart.", "In 11 random cases on flat metals, a wider cell changed barriers by a mean of 0.01 eV (3% of their mean size) and at most 0.07 eV, and adsorption energies by a mean of 0.04 eV (1% of their mean size) and at most 0.11 eV. In one more the two cells' lowest sites were unlike structures, 1.1 eV apart."], "meanings": "An adsorption energy is from the clean slab and the free atom, and is negative where the atom binds. A barrier for hopping is the highest saddle on the lowest route that was found from the adatom's lowest site to a copy of it, less that site's energy. A structure counts as rearranged, and not as a site, if an atom of the slab has left its place, or if the adatom lies over 2 Å below where it would touch the slab from above (by covalent radii).", "energies_eV": {"barrier for hopping, in the easiest direction": {"RPBE": 0.017, "r²SCAN+rVV10": 0.022}, "adsorption energy": {"RPBE": -2.2, "r²SCAN+rVV10": -2.75}}, "rates_per_second": {"about": "At 25, 100, 250 and 400 °C, for crossing one copy of that saddle from the site that its barrier counts from, by transition-state theory with no tunnelling or recrossing. Every method takes RPBE's prefactors, which treat the adatom alone, on a held slab, as a quantum harmonic oscillator. The prefactors haven't been checked against measurements, and an error of 0.1 eV in a barrier changes a rate 49-fold at 25 °C and 5.6-fold at 400 °C.", "hopping, in the easiest direction": {"prefactor": "1.2e12, 1.2e12, 1.2e12, 1.2e12 (from vibrations of 1.2, 1.9 and 4.0 THz at the site, and 1.8 and 4.0 THz across the saddle)", "RPBE": "6.4e11, 7.3e11, 8.5e11, 9.2e11", "r²SCAN+rVV10": "5.2e11, 6.2e11, 7.6e11, 8.4e11"}}, "routes_in_RPBE": {"barrier for hopping, in the easiest direction": "Routes of this height span the whole plane. On the corrected potential one of them has 3 moves, of 1.1, 0.6 and 1.1 Å, and advances by (1.3, 2.2) Å."}, "sites_and_saddles_in_RPBE": {"lowest site": {"place": "0.3 Å from an fcc hollow (above no atom of the second layer)", "nearest_neighbours_A": "2 Cu at 2.57, 1 Cu at 2.69", "height_over_the_clean_slab's_outermost_atom_A": 2.11, "most_displaced_atom_of_the_slab": "Cu, by 0.10 Å", "adatom's_Bader_charge_e": 0.39, "adatom's_Hirshfeld_moment_muB_along_the_top_layer's": -4.05, "change_in_the_work_function_eV": -0.83, "atoms_around_the_adatom_A": "Mo 0.00 0.00 0.00; Cu 1.05 0.89 -2.17; Cu -0.25 -1.36 -2.17; Cu -1.50 0.86 -2.07; Cu 2.25 -1.30 -2.02; Cu -0.24 3.03 -2.06; Cu -2.75 -1.32 -2.06"}, "saddle of the hop": {"energy_over_the_lowest_site_eV": 0.017, "place": "0.2 Å from an hcp hollow (above an atom of the second layer)", "nearest_neighbours_A": "2 Cu at 2.58, 1 Cu at 2.68", "height_over_the_clean_slab's_outermost_atom_A": 2.13, "most_displaced_atom_of_the_slab": "Cu, by 0.09 Å", "adatom's_Bader_charge_e": 0.39, "adatom's_Hirshfeld_moment_muB_along_the_top_layer's": -4.07, "change_in_the_work_function_eV": -0.83, "adatom's_rough_share_of_the_motion_along_the_path": 0.9, "atoms_around_the_adatom_A": "Mo 0.00 0.00 0.00; Cu 0.20 1.37 -2.18; Cu -1.09 -0.86 -2.18; Cu 1.45 -0.84 -2.10; Cu -2.30 1.33 -2.04; Cu 2.70 1.34 -2.07; Cu 0.19 -3.01 -2.07"}}, "clean_surface": {"work_function_eV": {"RPBE": 4.74, "r²SCAN+rVV10": 5.11}, "top_layer's_d_band_centre_from_the_Fermi_level_eV": {"RPBE": {"Cu": -2.39}}, "largest_Hirshfeld_moment_of_an_atom_muB": {"RPBE": 1.82, "r²SCAN+rVV10": 1.88}}, "free_atom": {"moment_muB": {"RPBE": 6.0, "r²SCAN+rVV10": 6.0}}, "run_times": ["r²SCAN+rVV10 relaxation of a bulk metal in the DFT code (2 atoms): 14 s on 8 vCPUs (AMD EPYC).", "r²SCAN+rVV10 relaxation of a clean slab (64 atoms): 327 s on 16 vCPUs (AMD EPYC).", "RPBE relaxation of a bulk metal in the DFT code (2 atoms): 13 s on 8 vCPUs (AMD EPYC).", "RPBE relaxation of a clean slab, 2 runs (64 atoms): 25 to 167 s each on 16 vCPUs (AMD EPYC).", "search for sites and paths on the learned potential PET-OMat-S v1.0.0 (65 atoms): 182 s on 8 vCPUs (Intel Xeon).", "RPBE single points that steer the search in the DFT code, 2 runs (65 atoms): 244 to 452 s each on 16 vCPUs (AMD EPYC).", "search for sites and paths on the learned potential PET-OMat-S v1.0.0, corrected to the DFT points so far, 2 runs (65 atoms): 97 to 252 s each on 8 vCPUs (Intel Xeon).", "RPBE points that settle a minimum, and its search for lower states, in the DFT code, 2 runs (65 atoms): 193 to 278 s each on 16 vCPUs (AMD EPYC).", "RPBE points that settle a saddle, and its search for lower states, in the DFT code, 2 runs (65 atoms): 288 to 367 s each on 16 vCPUs (AMD EPYC).", "RPBE single point of a clean slab, with the search for lower states, in the DFT code (64 atoms): 338 s on 16 vCPUs (AMD EPYC).", "RPBE states of a free atom in the DFT code (1 atoms): 9 s on 8 vCPUs (AMD EPYC).", "RPBE single points for the adatom's vibrations in the DFT code, 2 runs (65 atoms): 231 to 275 s each on 16 vCPUs (AMD EPYC).", "r²SCAN+rVV10 single point of a clean slab, with the search for lower states, in the DFT code (64 atoms): 433 s on 16 vCPUs (Intel Xeon).", "r²SCAN+rVV10 states of a free atom in the DFT code (1 atoms): 32 s on 8 vCPUs (AMD EPYC).", "r²SCAN+rVV10 points that settle a minimum, and its search for lower states, in the DFT code, 2 runs (65 atoms): 612 to 625 s each on 16 vCPUs (AMD EPYC, Intel Xeon).", "r²SCAN+rVV10 points that settle a saddle, and its search for lower states, in the DFT code (65 atoms): 894 s on 16 vCPUs (AMD EPYC)."]}